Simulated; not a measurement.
{"formula": "C13H13NO6", "space_group": "P-1", "property": "spin–orbit splittings at the band edges", "method": {"name": "r²SCAN with spin–orbit coupling", "program": "dft", "known_error": "In our tests on 11 semiconductors with no atom heavier than tellurium, r²SCAN's split-off energies were typically 5% under the measured ones (in Carrier and Wei, arXiv:cond-mat/0403409), while its gaps are usually too narrow, and its spin splittings have had only one test against measurement (Sakano et al., arXiv:1205.3005)."}, "notes": ["The bands, and so the gap, were made self-consistent with spin–orbit coupling, with no atom moved.", "The crystal has an inversion, which with time reversal keeps every level twofold, so no band's spins are split.", "Coordinates of k are in the reciprocal axes of the conventional cell.", "The remaining notes are on the crystal's structure and ground state.", "In a crystal of molecules, the gap in r²SCAN+rVV10 was typically 35 to 45% narrower than by G₀W₀ in our tests."], "structure": {"cell": {"a": 8.013, "b": 8.286, "c": 10.231, "alpha": 85.71, "beta": 74.16, "gamma": 68.45}, "sites": [["C", "2i", 0.0028, 0.2553, 0.0084], ["C", "2i", 0.0053, 0.8628, 0.8943], ["C", "2i", 0.0415, 0.274, 0.47], ["C", "2i", 0.152, 0.0153, 0.1572], ["C", "2i", 0.1545, 0.058, 0.2978], ["C", "2i", 0.1588, 0.305, 0.9363], ["C", "2i", 0.1586, 0.3763, 0.8069], ["C", "2i", 0.1916, 0.8733, 0.8332], ["C", "2i", 0.3037, 0.2954, 0.9926], ["C", "2i", 0.3018, 0.4282, 0.7332], ["C", "2i", 0.3705, 0.9842, 0.6571], ["C", "2i", 0.4471, 0.3476, 0.9201], ["C", "2i", 0.4455, 0.4107, 0.7908], ["H", "2i", 0.0249, 0.1749, 0.5429], ["H", "2i", 0.0781, 0.6062, 0.5034], ["H", "2i", 0.0435, 0.3906, 0.765], ["H", "2i", 0.1255, 0.677, 0.0211], ["H", "2i", 0.1484, 0.8844, 0.1626], ["H", "2i", 0.1691, 0.2964, 0.465], ["H", "2i", 0.2863, 0.0049, 0.0879], ["H", "2i", 0.301, 0.2554, 0.0959], ["H", "2i", 0.3041, 0.4816, 0.6333], ["H", "2i", 0.3461, 0.0724, 0.5748], ["H", "2i", 0.4277, 1.0311, 0.7247], ["H", "2i", 0.4637, 0.8544, 0.6177], ["H", "2i", 0.443, 0.6591, 0.0355], ["O", "2i", 0.0473, 0.2222, 0.337], ["O", "2i", 0.1907, 0.9792, 0.728], ["O", "2i", 0.2455, 0.9556, 0.3655], ["O", "2i", 0.2704, 0.5627, 0.236], ["O", "2i", 0.3314, 0.7945, 0.8702], ["O", "2i", 0.415, 0.4608, 0.3918], ["N", "2i", 0.4033, 0.5341, 0.284]], "relaxed_in": "r²SCAN+rVV10", "starting_structure": "a measured one from the Crystallography Open Database"}, "values": {"r²SCAN_gap_without_the_coupling_eV": 2.19, "r²SCAN_gap_with_the_coupling_eV": 2.19, "valence_top_at": "zone-boundary point k = (0.5, 0.5, 0)", "conduction_bottom_at": "near k = (−0.17, 0.25, 0.33)", "valence_spin_splitting_meV": 0, "valence_spin_splitting_coefficient_α_eV_Å": 0, "conduction_spin_splitting_meV": 0, "conduction_spin_splitting_coefficient_α_eV_Å": 0}, "ground_state": {"method": "r²SCAN+rVV10", "program": "dft", "energy_above_hull_meV_per_atom": 326, "magnetic_order": "none"}, "notes_on_the_results": {"notes": ["Without the coupling, neither edge is a threefold level that lies clear of the other bands, so no split-off energy is given.", "The remaining notes are on the crystal's structure and ground state.", "Its volume ends 8% smaller than in the measured structure from which it began. The calculation leaves out thermal and zero-point expansion."]}, "run_times": {"this_property": ["r²SCAN single point, 2 runs (66 atoms): 9 s (18 k-points) and 13 s (75 k-points) on 16 vCPUs.", "r²SCAN single point with band energies, 3 runs (66 atoms, 18 k-points): from 26 s (bands at 60 k-points) to 76 s (bands at 97 k-points) on 16 vCPUs (Intel Xeon), summing to 2.1 min.", "r²SCAN+SOC single point with band energies (66 atoms, 18 k-points, with a search for the band edges over many further k-points): 20 s on 16 vCPUs (Intel Xeon).", "Together these used 45 vCPU-minutes."]}}